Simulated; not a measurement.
{"material": "amorphous SiO₂/largely crystalline HfO₂ with an oxide layer of 75% Ge and 25% Sc", "family": "dipole layers between amorphous silica and largely crystalline hafnia", "design": {"dopant": "Ge", "codopant": "Sc", "share": 25}, "added_cations_1e14_per_cm2": {"Ge": 5.44, "Sc": 1.81}, "method": "Learned potentials made this structure. NEP89 quenched the two films, and PET-MAD relaxed them, and then, with every mass set to 25 u, melted the middle of the stack at 5000 K, held it at 3200 K for 4.5 ps, cooled it to 1400 K in 9 ps and then to 100 K, and relaxed it. r²SCAN at 500 eV (PAW, Γ point, dipole correction) then relaxed it for up to 12 steps, towards 0.12 eV/Å. Atoms tagged 0 stayed where the potentials put them, and those tagged 2 moved as one body. The undoped stacks' and crystalline oxides' values were calculated beforehand in the DFT code, with the same PAW files. A threshold shift is the vacuum step of a blank, which is the same stack with a layer of HfO₂, less this stack's.", "check_against_measurements": "This method missed its check: for six elements, differences between mean shifts were 0.32 V off, where 0.25 was allowed and predicting no change gives 0.44. That supports a large change's direction, and not its size. The other quantities are unchecked. No measured shift was compared for Ge. Measured with Sc alone, in other stacks: −0.05 V for a whole film of its oxide, with fixed charge taken out (Adachi et al., ECS Transactions 11(4), 157, 2007).", "limits": "There is no silicon channel, gate metal or fixed charge, and the layer was put at the interface by hand. The potentials have no explicit long-range electrostatics. PET-MAD's energies favour large dipoles more than r²SCAN's do, so it probably exaggerates differences between layers. The slab's free faces can set its gap. The melt's height is fixed by an assumed volume for each oxide, which the added thickness mostly repeats.", "note": "This is one small glass. Its step scatters from glass to glass by 0.6 to 1.2 V, depending on the layer, so only the mean of many is a prediction. A state's shares are as the DFT code divides it among the atoms, and another division would give other shares.", "zero_of_the_shifts": "The blank only adds HfO₂ to HfO₂, which should shift nothing, yet its vacuum step lies 0.26 ± 0.05 V from that of the stack with no layer, for an unknown cause. So the zero of these shifts is unsure by about that much, and those from the blank were mostly more negative than the measured ones. This layer's mean shift is negative from the blank and positive from the stack with no layer, so the calculation doesn't show which way it moves a threshold.", "threshold_shift_of_all_cells_V": {"mean": -0.176, "standard_error": 0.079, "cells": 125, "mean_from_the_stack_with_no_layer": 0.093}, "r2SCAN": {"vacuum_step_hafnia_less_silica_eV": -1.537, "slab_gap_eV": 4.149, "highest_filled_state_shares": {"Si": 0.01, "O": 0.93, "Hf": 0.05, "Ge": 0.0, "Sc": 0.01}, "lowest_empty_state_shares": {"Si": 0.01, "O": 0.4, "Hf": 0.41, "Ge": 0.02, "Sc": 0.16}, "threshold_shift_V": -0.768, "largest_force_left_eV_per_angstrom": 0.082, "dopants": {"Ge": {"effective_coordination_number": 4.29, "oxygen_bond_angstrom": 1.766, "share_of_its_oxygens_on_Si": 0.61, "share_of_its_oxygens_on_Hf": 0.3}, "Sc": {"effective_coordination_number": 4.31, "oxygen_bond_angstrom": 2.049, "share_of_its_oxygens_on_Si": 0.56, "share_of_its_oxygens_on_Hf": 0.67}}, "Si_O_Si_bridges": 37, "oxygens_on_one_Si": 22, "O_O_bonds": 0}, "structure_from_the_learned_potentials": {"cell_angstrom": [10.5, 10.5, 29.0], "elements": "Si O Si Si Si O O Si O O Si O O O O O Si O Si O O O O Si O Si Si O O O O Si O O O Si Si Si O O O Si Si Si Si O Si O O O O O O Si O O Si O O O O O O O O O Si O O Si O O Hf Hf O O O O Hf O Hf O O O O O O O Hf O O O O Hf Hf O O O Hf Hf O O Hf Hf O O O Hf O O O O O O O Hf Hf O Hf O O O O O O O O Hf O Hf O Hf Hf O O Hf O Hf O Hf O Hf Hf O O Ge Ge Ge O O O O O Ge O Ge O Ge O O O O Sc O O O Sc", "tags": "00010100000110000111010101100011010000111011011010101100001101001110101121222121112211121121222212212221221122112221221111221112121121122122111111111111111111111111111", "positions_angstrom": [[4.517, 4.554, 6.153], [3.075, 4.313, 6.846], [4.161, 9.939, 6.17], [8.771, 9.203, 10.181], [8.043, 7.101, 6.235], [4.17, 0.838, 10.236], [4.951, 3.144, 5.496], [3.866, 0.668, 8.651], [1.1, 3.578, 8.513], [8.564, 9.489, 8.601], [5.426, 1.963, 6.513], [5.236, 3.358, 10.878], [7.14, 4.0, 15.099], [9.339, 2.092, 8.241], [1.422, 2.11, 6.405], [8.844, 5.83, 5.639], [1.598, 0.598, 6.986], [3.684, 8.93, 16.574], [0.96, 10.175, 14.583], [3.414, 7.294, 13.444], [9.036, 8.365, 6.297], [9.523, 4.425, 14.457], [6.899, 2.22, 7.079], [2.216, 5.065, 16.172], [2.257, 0.732, 8.464], [7.334, 8.574, 15.183], [2.1, 7.297, 14.444], [7.51, 6.721, 7.733], [4.508, 1.939, 7.867], [8.569, 0.456, 6.344], [4.019, 9.794, 13.144], [10.205, 10.317, 11.683], [5.689, 4.797, 7.26], [5.676, 6.199, 9.592], [2.621, 10.382, 5.95], [6.006, 6.187, 8.032], [9.541, 4.578, 6.354], [8.461, 1.982, 6.86], [7.803, 7.984, 10.517], [4.728, 0.563, 15.266], [10.337, 8.976, 10.703], [9.264, 9.726, 7.134], [4.651, 8.324, 13.16], [3.728, 0.647, 13.981], [1.624, 3.633, 6.96], [0.024, 10.117, 13.246], [8.246, 3.39, 14.1], [5.227, 0.574, 5.698], [0.69, 6.559, 14.33], [0.638, 4.596, 6.095], [0.491, 2.802, 12.994], [5.017, 7.252, 7.311], [8.608, 10.486, 11.229], [5.562, 4.361, 14.923], [9.304, 4.631, 7.988], [4.519, 5.859, 5.162], [5.155, 7.275, 5.684], [0.322, 10.137, 7.179], [6.757, 8.2, 16.665], [2.149, 0.803, 14.402], [6.736, 7.377, 5.301], [8.418, 7.478, 14.773], [4.384, 8.617, 5.263], [4.37, 9.854, 7.809], [1.784, 8.825, 14.714], [10.148, 3.389, 10.502], [0.79, 2.6, 11.418], [8.979, 3.137, 5.838], [4.104, 1.844, 12.954], [10.008, 3.449, 8.873], [5.311, 7.974, 11.747], [0.621, 1.017, 11.12], [3.622, 2.84, 22.318], [1.875, 6.481, 19.767], [8.865, 1.429, 21.833], [3.624, 1.468, 23.792], [1.875, 3.958, 22.016], [5.347, 10.005, 18.382], [0.123, 2.844, 22.314], [7.143, 0.022, 20.041], [8.894, 0.97, 16.245], [8.743, 1.949, 14.526], [5.37, 1.43, 21.832], [3.62, 6.728, 23.763], [7.126, 2.524, 20.052], [0.054, 7.812, 20.143], [7.206, 7.703, 20.014], [1.877, 9.215, 22.004], [5.387, 6.087, 19.774], [2.057, 4.111, 14.854], [7.122, 4.288, 23.837], [0.248, 5.239, 19.552], [3.619, 4.286, 23.838], [0.125, 8.098, 22.284], [5.37, 5.436, 23.402], [8.871, 3.955, 22.022], [3.544, 7.783, 20.222], [3.628, 9.524, 23.822], [8.875, 0.174, 23.41], [0.165, 9.049, 18.448], [5.37, 3.956, 22.026], [0.124, 4.288, 23.831], [7.125, 8.095, 22.288], [5.303, 0.995, 19.759], [0.122, 6.728, 23.756], [5.368, 6.683, 21.81], [3.753, 2.585, 20.21], [8.961, 6.385, 19.488], [5.38, 9.213, 22.007], [1.874, 6.688, 21.806], [0.036, 10.33, 15.898], [4.988, 7.266, 18.264], [7.12, 1.47, 23.794], [0.126, 9.526, 23.822], [0.124, 1.469, 23.783], [8.869, 1.045, 19.778], [3.626, 8.095, 22.286], [7.12, 6.728, 23.765], [7.272, 3.637, 18.399], [3.432, 5.172, 19.78], [8.852, 10.168, 18.064], [3.262, 4.624, 17.258], [8.866, 6.684, 21.807], [7.129, 9.525, 23.828], [5.378, 4.289, 18.573], [1.798, 7.736, 18.234], [0.089, 10.474, 19.971], [1.874, 5.436, 23.395], [0.105, 2.582, 16.196], [7.12, 2.842, 22.319], [0.025, 2.539, 20.125], [4.884, 7.453, 16.3], [8.872, 5.436, 23.397], [6.865, 1.918, 16.971], [8.806, 4.841, 17.852], [5.377, 0.174, 23.411], [1.878, 1.432, 21.831], [0.062, 3.649, 18.172], [8.875, 9.213, 22.005], [1.878, 0.174, 23.408], [3.537, 0.052, 20.082], [1.825, 1.2, 19.737], [3.478, 9.085, 18.528], [7.269, 5.224, 19.792], [1.938, 2.851, 18.491], [3.914, 2.248, 11.27], [6.234, 4.16, 12.06], [0.501, 3.344, 14.65], [0.721, 5.191, 16.811], [5.811, 8.244, 14.37], [7.618, 3.247, 12.618], [7.117, 5.629, 11.74], [5.169, 4.587, 13.372], [3.642, 3.628, 18.681], [5.413, 5.655, 15.784], [5.204, 1.768, 16.414], [1.82, 10.314, 18.218], [6.471, 6.999, 10.914], [4.694, 3.147, 15.5], [9.364, 7.496, 17.831], [4.405, 1.942, 17.982], [7.767, 10.099, 15.261], [7.096, 9.061, 18.551], [9.0, 2.256, 18.093], [2.819, 6.532, 15.728], [2.338, 2.991, 11.062], [9.703, 6.286, 15.631]]}, "structure_after_r2SCAN": {"cell_angstrom": [10.5, 10.5, 29.0], "elements": "Si O Si Si Si O O Si O O Si O O O O O Si O Si O O O O Si O Si Si O O O O Si O O O Si Si Si O O O Si Si Si Si O Si O O O O O O Si O O Si O O O O O O O O O Si O O Si O O Hf Hf O O O O Hf O Hf O O O O O O O Hf O O O O Hf Hf O O O Hf Hf O O Hf Hf O O O Hf O O O O O O O Hf Hf O Hf O O O O O O O O Hf O Hf O Hf Hf O O Hf O Hf O Hf O Hf Hf O O Ge Ge Ge O O O O O Ge O Ge O Ge O O O O Sc O O O Sc", "tags": "00010100000110000111010101100011010000111011011010101100001101001110101121222121112211121121222212212221221122112221221111221112121121122122111111111111111111111111111", "positions_angstrom": [[4.517, 4.554, 6.153], [3.075, 4.313, 6.846], [4.161, 9.939, 6.17], [8.642, 9.134, 10.168], [8.043, 7.101, 6.235], [4.135, 0.784, 10.241], [4.951, 3.144, 5.496], [3.866, 0.668, 8.651], [1.1, 3.578, 8.513], [8.564, 9.489, 8.601], [5.426, 1.963, 6.513], [5.052, 3.295, 10.896], [6.841, 3.736, 15.108], [9.339, 2.092, 8.241], [1.422, 2.11, 6.405], [8.844, 5.83, 5.639], [1.598, 0.598, 6.986], [3.342, 8.648, 16.595], [0.73, 9.98, 14.564], [3.158, 7.066, 13.482], [9.036, 8.365, 6.297], [9.242, 4.182, 14.461], [6.899, 2.22, 7.079], [1.879, 4.82, 16.202], [2.257, 0.732, 8.464], [7.019, 8.336, 15.177], [1.817, 7.068, 14.451], [7.51, 6.721, 7.733], [4.508, 1.939, 7.867], [8.569, 0.456, 6.344], [3.712, 9.573, 13.104], [10.087, 10.214, 11.641], [5.689, 4.797, 7.26], [5.646, 6.118, 9.58], [2.621, 10.382, 5.95], [6.006, 6.187, 8.032], [9.541, 4.578, 6.354], [8.461, 1.982, 6.86], [7.596, 7.977, 10.514], [4.48, 0.281, 15.243], [10.189, 8.853, 10.695], [9.264, 9.726, 7.134], [4.365, 8.115, 13.145], [3.493, 0.43, 13.956], [1.624, 3.633, 6.96], [-0.148, 9.97, 13.198], [7.962, 3.156, 14.108], [5.227, 0.574, 5.698], [0.408, 6.334, 14.292], [0.638, 4.596, 6.095], [0.242, 2.591, 12.985], [5.017, 7.252, 7.311], [8.503, 10.431, 11.188], [5.259, 4.099, 14.947], [9.304, 4.631, 7.988], [4.519, 5.859, 5.162], [5.155, 7.275, 5.684], [0.322, 10.137, 7.179], [6.427, 7.966, 16.649], [1.926, 0.603, 14.407], [6.736, 7.377, 5.301], [8.107, 7.238, 14.779], [4.384, 8.617, 5.263], [4.37, 9.854, 7.809], [1.5, 8.597, 14.709], [10.094, 3.334, 10.497], [0.658, 2.474, 11.427], [8.979, 3.137, 5.838], [3.938, 1.628, 12.962], [10.008, 3.449, 8.873], [5.041, 7.806, 11.726], [0.527, 0.896, 11.079], [3.261, 2.419, 22.34], [1.53, 6.102, 19.791], [8.504, 1.008, 21.855], [3.263, 1.047, 23.815], [1.514, 3.537, 22.038], [5.02, 9.622, 18.43], [-0.238, 2.423, 22.336], [6.827, -0.346, 20.044], [8.597, 0.705, 16.237], [8.446, 1.708, 14.514], [5.01, 1.009, 21.854], [3.259, 6.307, 23.786], [6.767, 2.148, 20.064], [-0.29, 7.417, 20.189], [6.829, 7.33, 20.036], [1.516, 8.794, 22.026], [5.011, 5.75, 19.772], [1.75, 3.883, 14.873], [6.762, 3.868, 23.859], [-0.086, 4.88, 19.561], [3.258, 3.865, 23.86], [-0.236, 7.677, 22.306], [5.01, 5.015, 23.424], [8.51, 3.534, 22.044], [3.222, 7.374, 20.23], [3.267, 9.103, 23.844], [8.514, -0.247, 23.432], [-0.192, 8.69, 18.539], [5.009, 3.535, 22.048], [-0.236, 3.868, 23.853], [6.764, 7.674, 22.311], [4.963, 0.619, 19.773], [-0.239, 6.307, 23.778], [5.007, 6.262, 21.832], [3.398, 2.194, 20.22], [8.593, 6.01, 19.528], [5.019, 8.792, 22.029], [1.514, 6.267, 21.828], [-0.248, 10.147, 15.826], [4.632, 6.915, 18.229], [6.759, 1.049, 23.816], [-0.234, 9.105, 23.844], [-0.237, 1.048, 23.806], [8.539, 0.699, 19.781], [3.266, 7.675, 22.308], [6.759, 6.308, 23.787], [6.922, 3.3, 18.439], [3.078, 4.786, 19.821], [8.557, 9.867, 18.054], [2.878, 4.326, 17.305], [8.506, 6.264, 21.829], [6.768, 9.104, 23.85], [5.019, 3.942, 18.578], [1.44, 7.384, 18.272], [-0.265, 10.094, 20.044], [1.513, 5.015, 23.417], [-0.202, 2.34, 16.19], [6.759, 2.421, 22.341], [-0.322, 2.162, 20.14], [4.567, 7.2, 16.276], [8.511, 5.015, 23.419], [6.542, 1.624, 16.978], [8.46, 4.512, 17.928], [5.016, -0.247, 23.433], [1.517, 1.011, 21.853], [-0.273, 3.332, 18.17], [8.514, 8.792, 22.027], [1.517, -0.247, 23.43], [3.184, -0.323, 20.083], [1.478, 0.838, 19.753], [3.128, 8.724, 18.544], [6.891, 4.862, 19.834], [1.591, 2.503, 18.508], [3.782, 2.142, 11.308], [6.028, 4.087, 12.096], [0.216, 3.093, 14.649], [0.365, 4.944, 16.806], [5.519, 8.019, 14.349], [7.395, 3.126, 12.599], [6.887, 5.591, 11.864], [4.906, 4.377, 13.395], [3.291, 3.271, 18.696], [5.091, 5.382, 15.822], [4.891, 1.485, 16.415], [1.442, 9.962, 18.247], [6.314, 6.936, 10.949], [4.388, 2.878, 15.513], [8.946, 7.198, 17.921], [4.07, 1.595, 17.976], [7.472, 9.854, 15.241], [6.8, 8.709, 18.57], [8.677, 1.946, 18.103], [2.494, 6.281, 15.747], [2.208, 2.886, 11.138], [9.416, 6.024, 15.557]]}, "run_times": ["melt and quench of 2 cells with the learned potential PET-MAD, 64 runs (167 atoms): 2,068 to 11,118 s each on 4 vCPUs (AMD EPYC, Intel Xeon).", "r²SCAN relaxation, 128 runs (167 atoms): 99 to 1,210 s each on 16 vCPUs (AMD EPYC, Intel Xeon).", "HSE06 single point, 4 runs (167 atoms): 429 to 736 s each on 16 vCPUs (AMD EPYC)."]}